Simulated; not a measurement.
{"formula": "LaMgSi", "space_group": "P4/nmm", "property": "relaxed structure and formation energy", "method": {"name": "r²SCAN", "program": "dft", "known_error": "On alloys and other crystals with few anions or none in our tests, it missed measured formation enthalpies by 0.05 eV per atom and volumes by 1.5% on average. Its competing phases and elements may have used any of our builds. Put on one zero, their energies agreed within 0.13 meV per atom in nine of ten, but about one magnetic run in fifty ended in another state."}, "notes": ["A learned potential took the relaxation's first steps, and DFT finished it. No distortion of lower symmetry was looked for, except any that an order of spins or orbitals brings, so the crystal may be unstable against one.", "The hull is built from a list of measured and predicted phases of these elements, in the same method. Most of those were relaxed by a learned potential and then loosely by DFT, which in a few left the potential's cell as it was.", "The states at the Fermi level are averaged over about 0.1 eV.", "The formation energy is relative to double hcp La, hcp Mg and diamond Si.", "r²SCAN can give a metal moments that are too large, or that the real one lacks, and can choose the wrong order."], "values": {"formation_energy_eV_per_atom": -0.578, "energy_above_hull_meV_per_atom": 26, "cohesive_energy_eV_per_atom": 4.01, "band_gap_eV": 0.0, "states_at_fermi_level_per_eV_per_atom": 0.28, "unenhanced_sommerfeld_coefficient_mJ_per_K2_per_mol_of_atoms": 0.66, "density_g_per_cm3": 4.34, "volume_Å3_per_atom": 24.39, "magnetic_order": "ferromagnetic", "kind_of_order_is_decided_in_this_method": true, "net_moment_μB_per_formula_unit": 0.82, "dimensions_of_bonding": 3, "is_polar": false, "nearest_neighbours_Å": {"Mg–Si": 2.78, "La–Si": 3.23}, "neighbours": {"La": "5 Si (4 at 3.23 and 1 at 3.28 Å), 4 Mg at 3.49 Å and 4 La at 3.83 Å", "Mg": "4 Si at 2.78 Å, 4 Mg at 3.07 Å and 4 La at 3.49 Å", "Si": "4 Mg at 2.78 Å and 5 La (4 at 3.23 and 1 at 3.28 Å)"}, "lowest_mixture_of_other_formulas": [{"formula": "La2MgSi2", "space_group": "P4/mbm", "share_of_atoms": 0.833, "formation_energy_eV_per_atom": -0.724, "structure_is_from": "the Materials Project"}, {"formula": "Mg", "share_of_atoms": 0.167}], "energy_above_that_mixture_meV_per_atom": 26}, "structure": {"origin_choice": 2, "cell": {"a": 4.348, "c": 7.738}, "sites": [["La", "2c", 0.25, 0.25, 0.3524], ["Mg", "2a", 0.75, 0.25, 0], ["Si", "2c", 0.25, 0.25, 0.7759]], "relaxed_in": "r²SCAN", "before_relaxation": {"source": "a calculated one from the Alexandria database", "space_group": "P4/nmm", "origin_choice": 2, "cell": {"a": 4.352, "c": 7.696}, "sites": [["La", "2c", 0.25, 0.25, 0.3509], ["Mg", "2a", 0.75, 0.25, 0], ["Si", "2c", 0.25, 0.25, 0.7717]]}}, "notes_on_the_results": {"notes": ["Another structure of this formula, one from Alexandria in space group I4/mmm, lies 2 meV per atom below the crystal, which counts as a tie, and its volume is about 2% larger.", "Its electrons could fill whole bands, but these overlap the next by at least 1.31 eV."]}, "run_times": {"relaxation_and_ground_state": ["The learned potential PET-MAD, first guess at the structure, which DFT may not use (6 atoms): 12 s on 4 vCPUs (AMD EPYC).", "r²SCAN single point, 10 runs: from 7 s (6 atoms, 64 k-points, spin-polarised) to 27 s (12 atoms, 196 k-points, spin-polarised, light settings) on 4 vCPUs, summing to 3.1 min.", "r²SCAN single point, 4 runs (spin-polarised): from 9 s (12 atoms, 150 k-points, light settings) to 19 s (24 atoms, 96 k-points, light settings) on 16 vCPUs, summing to 48 s.", "r²SCAN relaxation (6 atoms, 294 k-points, spin-polarised, 5 steps): 10 s on 16 vCPUs (AMD EPYC).", "r²SCAN single point with band energies (6 atoms, 576 k-points, bands at 160 k-points, spin-polarised): 11 s on 16 vCPUs (AMD EPYC).", "Together these used 32 vCPU-minutes."]}}